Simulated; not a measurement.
{"series": "ZnO with n Be on cation sites, in a cell of 48 formula units, as a film at -3% strain", "what_changes": "the number n", "about": "These values are gathered from the members' own records, and the series may have further members that aren't given here. A pair of members is compared in the methods that have both. The methods disagree on it if two put it in opposite orders, each by more than any stated margin, and it's otherwise too close to tell if one is within that margin. Signs are counted likewise. A percentage is null where the mean size is within the margin. Agreement between methods doesn't show that they're right.", "quantities": [{"quantity": "the wurtzite phase's gap, in eV", "methods_and_checks": ["DFT, from structures that the learned potential PET-MAD proposed. Each semilocal functional has its own relaxations, and any other method is a single point on those of r²SCAN+rVV10. A film is a bulk cell, strained from its own composition's stress-free wurtzite phase. The gap counts a defect's level. The nearest checks against measurements follow. The HSE06 gap, against AlScN, AlBN, AlYN and ZnMgO films: 12% off on 13 values (mark 10%); the changes are 39% off; 7 of 8 go the right way. This missed our marks."], "members": [{"member": "n = 0 (Zn48O48)", "r²SCAN+rVV10": 1.17, "r²SCAN": 1.21, "PBEsol": 0.67, "LDA": 0.77, "HSE06": 2.52, "G₀W₀@r²SCAN": 3.05}, {"member": "n = 4 (Zn44Be4O48)", "r²SCAN+rVV10": 1.43, "r²SCAN": 1.47, "PBEsol": 0.92, "LDA": 1.03, "HSE06": 2.77}, {"member": "n = 12 (Zn36Be12O48)", "r²SCAN+rVV10": 2.06, "r²SCAN": 2.09, "PBEsol": 1.53, "LDA": 1.67, "HSE06": 3.39}], "agreement": {"margin": 0.03, "all methods": {"on_each_member's_sign": {"agree": 3, "disagree": 0}, "on_each_pair's_order": {"agree": 3, "disagree": 0}}, "r²SCAN against r²SCAN+rVV10": {"on_each_member's_sign": {"agree": 3, "disagree": 0}, "on_each_pair's_order": {"agree": 3, "disagree": 0}, "mean_difference": 0.0367, "mean_absolute_difference_as_percent_of_the_mean_size": 2.4, "mean_absolute_difference_in_changes_between_members_as_percent_of_their_mean_size": 1.1}, "PBEsol against r²SCAN+rVV10": {"on_each_member's_sign": {"agree": 3, "disagree": 0}, "on_each_pair's_order": {"agree": 3, "disagree": 0}, "mean_difference": -0.513, "mean_absolute_difference_as_percent_of_the_mean_size": 33.0, "mean_absolute_difference_in_changes_between_members_as_percent_of_their_mean_size": 3.4}, "LDA against r²SCAN+rVV10": {"on_each_member's_sign": {"agree": 3, "disagree": 0}, "on_each_pair's_order": {"agree": 3, "disagree": 0}, "mean_difference": -0.397, "mean_absolute_difference_as_percent_of_the_mean_size": 25.5, "mean_absolute_difference_in_changes_between_members_as_percent_of_their_mean_size": 1.1}, "HSE06 against r²SCAN+rVV10": {"on_each_member's_sign": {"agree": 3, "disagree": 0}, "on_each_pair's_order": {"agree": 3, "disagree": 0}, "mean_difference": 1.34, "mean_absolute_difference_as_percent_of_the_mean_size": 86.3, "mean_absolute_difference_in_changes_between_members_as_percent_of_their_mean_size": 2.2}}}, {"quantity": "the barrier to uniform reversal by the layered hexagonal structure, in meV per formula unit", "methods_and_checks": ["DFT, from structures that the learned potential PET-MAD proposed. Each semilocal functional has its own relaxations, and any other method is a single point on those of r²SCAN+rVV10. A film is a bulk cell, strained from its own composition's stress-free wurtzite phase. A barrier is its top over the starting state, so it leaves out the larger climb from any lower structure on the way. Barriers have no measured values. The nearest checks against measurements follow, for r²SCAN+rVV10. The steepest slope of a uniform reversal's energy against its polarisation, in stress-free cells, against alloy films' coercive fields: 4.0 times as large on 9 values (mark 50%). This missed our marks. In clamped AlScN it's 6 times. Films switch by nuclei and moving walls. That slope's relative changes, against those of coercive fields: the changes are 39% off; 12 of 14 go the right way. This met our marks."], "members": [{"member": "n = 0 (Zn48O48)", "r²SCAN+rVV10": 469.0, "r²SCAN": 450.0, "PBEsol": 442.9, "LDA": 490.4, "HSE06": 489.0, "RPA@r²SCAN": 501.1}, {"member": "n = 4 (Zn44Be4O48)", "r²SCAN+rVV10": 362.3, "r²SCAN": 343.7, "PBEsol": 334.7, "LDA": 370.8, "HSE06": 352.4}, {"member": "n = 12 (Zn36Be12O48)", "note": "Its own record lists a doubt. In LDA the band by the layered hexagonal structure settled on another way than in r²SCAN+rVV10, so its top (326.0 meV per formula unit) isn't counted as this route's barrier. In r²SCAN+rVV10 the band by the layered hexagonal structure turns sharply at its highest image, which thus wasn't climbing when the band ended. So that barrier is only that image's height, and may be no saddle's.", "r²SCAN+rVV10": 309.0, "r²SCAN": 286.4, "PBEsol": 289.5, "HSE06": 271.4}], "agreement": {"margin": 2.0, "all methods": {"on_each_member's_sign": {"agree": 3, "disagree": 0}, "on_each_pair's_order": {"agree": 3, "disagree": 0}}, "r²SCAN against r²SCAN+rVV10": {"on_each_member's_sign": {"agree": 3, "disagree": 0}, "on_each_pair's_order": {"agree": 3, "disagree": 0}, "mean_difference": -20.1, "mean_absolute_difference_as_percent_of_the_mean_size": 5.3, "mean_absolute_difference_in_changes_between_members_as_percent_of_their_mean_size": 2.5}, "PBEsol against r²SCAN+rVV10": {"on_each_member's_sign": {"agree": 3, "disagree": 0}, "on_each_pair's_order": {"agree": 3, "disagree": 0}, "mean_difference": -24.4, "mean_absolute_difference_as_percent_of_the_mean_size": 6.4, "mean_absolute_difference_in_changes_between_members_as_percent_of_their_mean_size": 5.1}, "HSE06 against r²SCAN+rVV10": {"on_each_member's_sign": {"agree": 3, "disagree": 0}, "on_each_pair's_order": {"agree": 3, "disagree": 0}, "mean_difference": -9.17, "mean_absolute_difference_as_percent_of_the_mean_size": 5.9, "mean_absolute_difference_in_changes_between_members_as_percent_of_their_mean_size": 36.0}, "LDA against r²SCAN+rVV10": {"on_each_member's_sign": {"agree": 2, "disagree": 0}, "on_each_pair's_order": {"agree": 1, "disagree": 0}, "mean_difference": 14.9, "mean_absolute_difference_as_percent_of_the_mean_size": 3.6, "mean_absolute_difference_in_changes_between_members_as_percent_of_their_mean_size": 12.1}}}, {"quantity": "the barrier on the lowest free path found, in meV per formula unit", "methods_and_checks": ["DFT, from structures that the learned potential PET-MAD proposed. Each semilocal functional has its own relaxations, and any other method is a single point on those of r²SCAN+rVV10. A film is a bulk cell, strained from its own composition's stress-free wurtzite phase. A barrier is its top over the starting state, so it leaves out the larger climb from any lower structure on the way. On a free path the rows of atoms needn't reverse in step, so its barrier depends on the cell's size. The main method is r²SCAN+rVV10. The other methods have only the saddle that is highest in the main one. Barriers have no measured values. The nearest checks against measurements follow, for r²SCAN+rVV10. The steepest slope of a uniform reversal's energy against its polarisation, in stress-free cells, against alloy films' coercive fields: 4.0 times as large on 9 values (mark 50%). This missed our marks. In clamped AlScN it's 6 times. Films switch by nuclei and moving walls. That slope's relative changes, against those of coercive fields: the changes are 39% off; 12 of 14 go the right way. This met our marks."], "members": [{"member": "n = 0 (Zn48O48)", "r²SCAN+rVV10": 85.6, "r²SCAN": 77.6, "PBEsol": 74.5, "LDA": 84.5, "HSE06": 71.0}, {"member": "n = 4 (Zn44Be4O48)", "r²SCAN+rVV10": 76.7, "r²SCAN": 69.0, "PBEsol": 66.9, "LDA": 76.3, "HSE06": 62.0}, {"member": "n = 12 (Zn36Be12O48)", "note": "Its own record lists a doubt. On the free path HSE06 has only a point at the r²SCAN+rVV10 top, and is much lower there. Its own top may lie elsewhere on that path and be higher.", "r²SCAN+rVV10": 51.7, "r²SCAN": 43.1, "PBEsol": 44.0, "LDA": 55.0, "HSE06": 28.4}], "agreement": {"margin": 2.0, "all methods": {"on_each_member's_sign": {"agree": 3, "disagree": 0}, "on_each_pair's_order": {"agree": 3, "disagree": 0}}, "r²SCAN against r²SCAN+rVV10": {"on_each_member's_sign": {"agree": 3, "disagree": 0}, "on_each_pair's_order": {"agree": 3, "disagree": 0}, "mean_difference": -8.1, "mean_absolute_difference_as_percent_of_the_mean_size": 11.4, "mean_absolute_difference_in_changes_between_members_as_percent_of_their_mean_size": 2.7}, "PBEsol against r²SCAN+rVV10": {"on_each_member's_sign": {"agree": 3, "disagree": 0}, "on_each_pair's_order": {"agree": 3, "disagree": 0}, "mean_difference": -9.53, "mean_absolute_difference_as_percent_of_the_mean_size": 13.4, "mean_absolute_difference_in_changes_between_members_as_percent_of_their_mean_size": 10.0}, "LDA against r²SCAN+rVV10": {"on_each_member's_sign": {"agree": 3, "disagree": 0}, "on_each_pair's_order": {"agree": 3, "disagree": 0}, "mean_difference": 0.6, "mean_absolute_difference_as_percent_of_the_mean_size": 2.2, "mean_absolute_difference_in_changes_between_members_as_percent_of_their_mean_size": 13.0}, "HSE06 against r²SCAN+rVV10": {"on_each_member's_sign": {"agree": 3, "disagree": 0}, "on_each_pair's_order": {"agree": 3, "disagree": 0}, "mean_difference": -17.5, "mean_absolute_difference_as_percent_of_the_mean_size": 24.6, "mean_absolute_difference_in_changes_between_members_as_percent_of_their_mean_size": 25.7}}}, {"quantity": "the polarisation that reverses by the layered hexagonal structure, in μC/cm²", "methods_and_checks": ["DFT, from structures that the learned potential PET-MAD proposed. Each semilocal functional has its own relaxations, and any other method is a single point on those of r²SCAN+rVV10. A film is a bulk cell, strained from its own composition's stress-free wurtzite phase. The nearest checks against measurements follow, for r²SCAN+rVV10. The polarisation, against the remanent one of AlScN, AlBN, AlYN, AlGdN, GaScN and ZnMgO films: 7% off on 15 values (mark 10%); the changes are 37% off; 6 of 6 go the right way. This met our marks."], "members": [{"member": "n = 0 (Zn48O48)", "r²SCAN+rVV10": 99.2, "r²SCAN": 98.1, "PBEsol": 99.0, "LDA": 102.2}, {"member": "n = 4 (Zn44Be4O48)", "r²SCAN+rVV10": 101.4, "r²SCAN": 100.4, "PBEsol": 101.2, "LDA": 104.5}, {"member": "n = 12 (Zn36Be12O48)", "r²SCAN+rVV10": 104.5, "r²SCAN": 103.4, "PBEsol": 104.4, "LDA": 108.5}], "agreement": {"margin": 0.3, "all methods": {"on_each_member's_sign": {"agree": 3, "disagree": 0}, "on_each_pair's_order": {"agree": 3, "disagree": 0}}, "r²SCAN against r²SCAN+rVV10": {"on_each_member's_sign": {"agree": 3, "disagree": 0}, "on_each_pair's_order": {"agree": 3, "disagree": 0}, "mean_difference": -1.07, "mean_absolute_difference_as_percent_of_the_mean_size": 1.0, "mean_absolute_difference_in_changes_between_members_as_percent_of_their_mean_size": 1.9}, "PBEsol against r²SCAN+rVV10": {"on_each_member's_sign": {"agree": 3, "disagree": 0}, "on_each_pair's_order": {"agree": 3, "disagree": 0}, "mean_difference": -0.167, "mean_absolute_difference_as_percent_of_the_mean_size": 0.2, "mean_absolute_difference_in_changes_between_members_as_percent_of_their_mean_size": 1.9}, "LDA against r²SCAN+rVV10": {"on_each_member's_sign": {"agree": 3, "disagree": 0}, "on_each_pair's_order": {"agree": 3, "disagree": 0}, "mean_difference": 3.37, "mean_absolute_difference_as_percent_of_the_mean_size": 3.3, "mean_absolute_difference_in_changes_between_members_as_percent_of_their_mean_size": 18.9}}}]}